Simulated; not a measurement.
{"formula": "YPTeS3", "space_group": "P-1", "property": "refractive index and optical absorption", "method": {"name": "r²SCAN+rVV10 by independent particles, moved to HSE06's gap, without excitons, local fields, phonons or spin–orbit coupling", "program": "dft", "known_error": "In our tests on 54 crystals with direct gaps over 1.2 eV, it missed the refractive index measured below the gap by 3% on average, while Abbe numbers were about a quarter too high, and absorption near the edge was often only half the measured."}, "notes": ["Local fields would lower the index and the absorption most for light polarised perpendicular to its layers. In our tests on four layered semiconductors, that index less the one within the layers was 0.2 to 0.6 too high, so a large birefringence may be half the real one, and a small one many times too small or of the wrong sign. If p, d or f levels of Te form a band edge, spin–orbit coupling mixes them, which can brighten a weak or forbidden transition, though not one that parity forbids, and can shrink the spread between polarisations.", "The onsets share the error of HSE06's gap. In our tests on 150 semiconductors to which it gave 1 to 4 eV, HSE06 missed the measured gap by 0.3 eV on average, and was up to about 1 eV too narrow in ionic ones.", "Coordinates of k are in the reciprocal axes of the conventional cell.", "The remaining notes are on the crystal's structure and ground state.", "Without spin–orbit coupling, a narrow gap in r²SCAN+rVV10 of a compound of Sb, Te, Hg or Tl can be too wide as well as too narrow."], "caution": "Some of these results are doubtful; see the notes after them.", "structure": {"cell": {"a": 6.617, "b": 6.625, "c": 7.436, "alpha": 87.25, "beta": 86.16, "gamma": 80.77}, "sites": [["Y", "2i", 0.2035, 0.2022, 0.0548], ["P", "2i", 0.305, 0.7577, 0.8054], ["Te", "2i", 0.3974, 0.2755, 0.3997], ["S", "2i", 0.0886, 0.0142, 0.7557], ["S", "2i", 0.1291, 0.5269, 0.7919], ["S", "2i", 0.3881, 0.7768, 0.067]], "relaxed_in": "r²SCAN+rVV10", "starting_structure": "a calculated one from the Open Quantum Materials Database"}, "values": {"refractive_index_at_long_wavelengths": 2.49, "electronic_permittivity": 6.2, "refractive_index_at_589_nm": 2.68, "refractive_index_at_589_nm_by_polarisation": {"at 44° from c": 2.48, "at 34° from b": 2.67, "at 28° from a": 2.87}, "birefringence_at_long_wavelengths": 0.253, "birefringence_at_589_nm": 0.388, "abbe_number": null, "onset_of_direct_absorption_at_1_per_μm_eV": 1.71, "onset_above_band_gap_eV": 0.14, "onset_of_direct_absorption_at_10_per_μm_eV": 2.78, "direct_absorption_at_589_nm_per_μm": 3.2, "efficiency_of_an_ideal_solar_cell_0.5_μm_thick_by_direct_absorption_percent": 24.5}, "ground_state": {"method": "r²SCAN+rVV10", "program": "dft", "energy_above_hull_meV_per_atom": 104, "magnetic_order": "none"}, "notes_on_the_results": {"notes": ["Every transition is moved up by 0.51 eV, which makes the least direct gap 1.68 eV, as in HSE06. The band gap in HSE06 is 1.57 eV, and without phonons nothing is absorbed between the two.", "The transition across r²SCAN+rVV10's least direct gap, at a point near k = (0.17, −0.03, 0.42), is weak: its Kane energy 2|p|²/m is 0.26 eV, as a mean over polarisations. No transition at that point up to 3.0 eV higher has a mean Kane energy of 1 eV.", "Some polarisation reaches 1 per μm at 1.68 eV, and at 2.47 eV all of them do, a spread of 0.78 eV. The first polarisation lies at 26° from c and the last at 31° from c, 56° apart.", "Up to 9 eV, the mean ε₂, smoothed by 0.1 eV, has peaks of 0.73 at 2.1 eV and 8.2 at 7.0 eV.", "Light of 589 nm lies above the direct gap, so the index there is the real part of a complex one, which we haven't tested and which can change fast with the wavelength. The mean index rises by 0.1391 from 656 to 486 nm, for an Abbe number of 12.0, which doesn't count, since the crystal absorbs at or near those wavelengths.", "Sunlight (AM1.5G) offers 26.7 mA/cm² above the band gap of 1.57 eV, of which a film 500 nm thick on a mirror, with no reflection at its front, absorbs 21.1 by direct transitions. With only the radiative loss of a perfect absorber with that gap, a film's efficiency would be 24.5%."]}, "run_times": {"this_property": ["HSE06 single point with band energies (12 atoms, 48 k-points, bands at 7 k-points): 19 s on 32 vCPUs (AMD EPYC).", "r²SCAN+rVV10 single point with independent-particle optics (12 atoms, 60 k-points, 118 bands, k·p interpolation between the k-points): 24 s on 16 vCPUs (AMD EPYC).", "r²SCAN+rVV10 single point with independent-particle optics (12 atoms, 60 k-points, 1 k-point for the optics, 29 empty bands): 13 s on 16 vCPUs (AMD EPYC).", "Together these used 20 vCPU-minutes."]}}